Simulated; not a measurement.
{"formula": "ScMgGe", "space_group": "Pnma", "property": "plasma frequency and Fermi velocity", "method": {"name": "r²SCAN", "program": "The DFT code and BoltzTraP2 26.3.1", "known_error": "In our tests on 28 metals, its plasma frequencies missed the measured ones by 13% in the median and were mostly too high, most of all in the magnets Fe and FeSn, at 1.7 and 2.6 times the measured."}, "notes": ["BoltzTraP2 interpolated the bands from 396 irreducible k-points. The sums over the Fermi surface are at 300 K, without spin–orbit coupling. The plasma frequency is Drude's, unscreened. All electrons are taken to have one mean free path λ, which isn't calculated. Correlations that make electrons heavier are left out.", "These are the figures of the magnetic order that is given, and can change much with that order."], "caution": "The crystal's structure or ground state is in some doubt; see the notes after the results.", "structure": {"cell": {"a": 6.858, "b": 4.082, "c": 8.367}, "sites": [["Sc", "4c", 0.0347, 0.25, 0.1707], ["Mg", "4c", 0.1435, 0.25, 0.5599], ["Ge", "4c", 0.251, 0.25, 0.8701]], "relaxed_in": "r²SCAN", "starting_structure": "a calculated one from the Alexandria database"}, "values": {"plasma_frequency_eV": 2.97, "rms_fermi_velocity_1e5_m_per_s": 3.54, "resistivity_times_mean_free_path_1e-16_ohm_m2": 21.0, "lowest_plasma_frequency_eV": 2.44, "highest_plasma_frequency_eV": 3.23, "resistivity_times_mean_free_path_along_best_axis_1e-16_ohm_m2": 18.9, "resistivity_times_mean_free_path_along_worst_axis_1e-16_ohm_m2": 26.5, "spin_polarisation_of_current_percent": 9}, "ground_state": {"method": "r²SCAN", "program": "dft", "energy_above_hull_meV_per_atom": 33, "magnetic_order": "ferromagnetic"}, "notes_on_the_results": {"notes": ["The plasma frequency is 3.23 eV along c, 3.19 along b and 2.44 along a, with a root mean square of 2.97.", "The resistivity times λ is 18.9 × 10⁻¹⁶ Ω m² along b, 19.3 along c and 26.5 along a, with a harmonic mean of 21.0.", "The mean plasma frequency is 2.20 eV for the majority spin and 2.01 eV for the minority spin, which add in squares. In these sums the two spins have 0.30 and 0.22 states per eV and atom, with root-mean-square velocities of 3.45 and 3.67 × 10⁵ m/s. With one relaxation time, the current's spin polarisation is 9%, in favour of the majority spin.", "The remaining notes are on the crystal's structure and ground state.", "DFT often gives a metal weak moments that the real one lacks, so this one's may not be real."]}, "run_times": {"this_property": ["r²SCAN single point with band energies, 5 runs (12 atoms, 360 k-points, spin-polarised): from 33 s (bands at 168 k-points) to 52 s (bands at 320 k-points) on 16 vCPUs (AMD EPYC), summing to 3.5 min.", "BoltzTraP2, band interpolation and Boltzmann transport, 3 runs (12 atoms, 10 bands): from 4 s (69 irreducible k-points) to 5 s (396 irreducible k-points) on 4 vCPUs (AMD EPYC), summing to 13 s.", "Together these used 57 vCPU-minutes."]}}